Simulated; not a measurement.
{"formula": "NaFeMo2O8", "space_group": "C2/c", "property": "surface energy and band edges", "of": {"face": "(0 0 1)", "termination": "half a plane of Na, with O at 0.22 Å beneath it as cut"}, "method": {"name": "r²SCAN+U (U = 2.5 eV on Fe and 2.7 eV on Mo) on a slab", "program": "dft"}, "notes": ["The cut leaves half of one plane on each side, and a face that ends in a whole plane can have very different values.", "The cut breaks 11.5 Na–O (2.38 to 2.68 Å) bonds per nm², for the two new faces together.", "With a U, the d or f electrons at a face may have several states, and no other was sought.", "The slab is bare and stoichiometric. A learned potential (PET-OMat) chose its cut and starting positions, from which r²SCAN+U relaxed it.", "The remaining notes are on the crystal's structure and ground state.", "In our tests on oxides, the gap in r²SCAN with a U missed measured ones by 0.5 eV on average, and was about as often too wide as too narrow.", "r²SCAN+U can choose the wrong magnetic order, or give one to a crystal that really has none."], "caution": "Some of these results are doubtful; see the notes after them.", "values": {"surface_energy_J_per_m2": null, "ionisation_energy_eV": null, "electron_affinity_eV": null}, "structure": {"cell": {"a": 9.894, "b": 5.265, "c": 13.617, "beta": 91.03}, "sites": [["Na", "4e", 0, 0.0755, 0.25], ["Fe", "4a", 0, 0, 0], ["Mo", "8f", 0.1778, 0.4644, 0.6194], ["O", "8f", 0.0792, 0.1773, 0.6182], ["O", "8f", 0.103, 0.317, 0.0369], ["O", "8f", 0.1512, 0.1002, 0.4148], ["O", "8f", 0.1723, 0.3976, 0.2339]], "relaxed_in": "r²SCAN+U (U = 2.5 eV on Fe and 2.7 eV on Mo)", "starting_structure": "a calculated one from the Materials Project", "slab": {"atoms": 96, "thickness_A": 13.6, "surface_cell": {"a": 10.53, "b": 11.21, "gamma": 118.0}}}, "ground_state": {"method": "r²SCAN+U", "program": "dft", "energy_above_hull_meV_per_atom": 2, "magnetic_order": "antiferromagnetic"}, "notes_on_the_results": {"notes": ["More than 3.5 Å below the face, neighbouring atoms move 0.6 Å against each other as the slab relaxes, so it may no longer be a piece of this crystal. So its figures are unreliable, and none is given as a value."], "on_the_method": {"known_error": "None applies, since it gives no value."}}, "run_times": {"this_property": ["The learned potential PET-OMat, first guess at the structure, which DFT may not use (96 atoms): 17 s on 4 vCPUs (Intel Xeon).", "The learned potential PET-OMat, screening and relaxations of candidate slabs, 6 runs: from 9 s (at most 96 atoms) to 21 min (at most 200 atoms, 8 faces) on 16 vCPUs (AMD EPYC), summing to 42 min.", "r²SCAN+U relaxation in a fixed cell, 3 runs (spin-polarised, cell with vacuum): from 2.9 min (96 atoms, 4 k-points, 8 steps) to 7.1 min (192 atoms, 4 k-points, 7 steps) on 16 vCPUs (AMD EPYC), summing to 15 min.", "r²SCAN+U relaxation in a fixed cell, 2 runs (288 atoms, spin-polarised, cell with vacuum): 6.3 min (2 k-points, 7 steps) and 7.3 min (4 k-points, 6 steps) on 32 vCPUs (AMD EPYC).", "r²SCAN+U single point, 10 runs (spin-polarised): from 29 s (96 atoms, 2×2×2 k-mesh) to 7.5 min (288 atoms, 4 k-points, cell with vacuum) on 16 vCPUs, summing to 27 min.", "r²SCAN+U single point with band energies, 3 runs (spin-polarised): from 29 s (96 atoms, 9 k-points, bands at 1 k-point) to 19 min (288 atoms, 4 k-points, bands at 14 k-points, cell with vacuum) on 16 vCPUs (AMD EPYC), summing to 37 min.", "HSE06 single point with band energies (96 atoms, 3 k-points, bands at 1 k-point, spin-polarised): 1.9 min on 32 vCPUs (AMD EPYC).", "HSE06 single point (192 atoms, 2 k-points, spin-polarised, cell with vacuum): 15 min on 16 vCPUs (AMD EPYC).", "HSE06 single point, out of memory (192 atoms, 2 k-points, spin-polarised, cell with vacuum): 49 s on 16 vCPUs (Intel Xeon).", "Together these used 45 vCPU-hours.", "These runs were for 3 cuts of its faces together."]}}